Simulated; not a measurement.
{"formula": "Ba2CuPtO6", "space_group": "P-3m1", "property": "magnetic ground state among collinear orders", "method": {"name": "r²SCAN+U (U = 3 eV on Cu)", "program": "dft", "known_error": "It can choose the wrong order, or give one to a crystal that really has none, and on three antiferromagnets of divalent Cu in our tests, r²SCAN with a U made the strongest coupling 1.3 to 1.9 times the measured one. Its competing phases and elements may have used any of our builds. Put on one zero, their energies agreed within 0.13 meV per atom in nine of ten, but about one magnetic run in fifty ended in another state."}, "notes": ["The moments are spins alone, and a site's is that within a sphere whose radius is about 0.4 of its atom's shortest bond.", "The values with spin–orbit coupling rest on a further run, with no atom moved and the spins started along c. All the others leave it out.", "The polarisation is averaged over about 0.1 eV."], "caution": "Some of these results are doubtful; see the notes after them.", "structure": {"cell": {"a": 5.705, "c": 5.098}, "sites": [["Ba", "2d", "1/3", "2/3", 0.2388], ["Cu", "1a", 0, 0, 0], ["Pt", "1b", 0, 0, 0.5], ["O", "6i", 0.1548, 0.8452, 0.7492]], "relaxed_in": "r²SCAN+U (U = 3 eV on Cu)", "starting_structure": "a calculated one from the Alexandria database"}, "values": {"magnetic_order": "ferromagnetic", "kind_of_order_is_decided_in_this_method": false, "net_moment_μB_per_formula_unit": 1.51, "magnetisation_T": 0.12, "site_moments_μB": {"Cu": 0.81, "Pt": -0.06, "O": 0.13}, "spin_polarisation_at_fermi_level_percent": 40, "with_spin_orbit": {"sizes_of_spin_moments_μB": {"Cu": 0.84}, "net_spin_moment_μB_per_formula_unit": 1.65}, "without_it_on_the_same_k_points": {"sizes_of_spin_moments_μB": {"Cu": 0.81}, "net_spin_moment_μB_per_formula_unit": 1.71}, "list_of_orders": [{"order": "spins opposed in none of the Cu–Cu pairs at 5.10 Å and 2/3 at 5.71 Å", "energy_meV_per_magnetic_atom": -1.0}, {"order": "parallel spins", "energy_meV_per_magnetic_atom": 0}, {"order": "spins opposed in all of the Cu–Cu pairs at 5.10 Å and none at 5.71 Å", "energy_meV_per_magnetic_atom": 69}, {"order": "spins opposed in all of the Cu–Cu pairs at 5.10 Å and 2/3 at 5.71 Å", "energy_meV_per_magnetic_atom": 88}]}, "ground_state": {"method": "r²SCAN+U", "program": "dft", "energy_above_hull_meV_per_atom": 63}, "notes_on_the_results": {"notes": ["By their coarse meshes of k-points, the list's energies can be several meV off.", "The magnetic order is undecided, since the lowest states are too close to rank with confidence. One of them has opposed spins and no net moment, and the values are for another.", "No state is clearly lower than this one, of those found from 11 collinear starts. The list's distances and energies, per Cu, are from rougher runs with fewer k-points, on the structure relaxed from parallel spins. With the full k-points, and relaxed only where that promised a gain, the best other state lies 0.3 meV per Cu lower. That is so slight that parallel spins are shown by convention. The list leaves out the state without moments, which lies at +317.", "The electrons with a U may settle in several states, and this is the lowest that a search found in this cell.", "It isn't a half-metal: the minority spin has a gap of 0.54 eV, but the Fermi level lies 0.21 eV below it.", "The crystal comes out as a metal with its U, which suits insulators: a U favours moments, and an order of charges or orbitals that would open a gap can be missed.", "Spin–orbit coupling takes the ground state's density of states at the Fermi level from 0.44 to 0.17 per eV per atom."]}}